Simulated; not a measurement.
{"formula": "NH4B5O6(OH)4·2H2O", "space_group": "Aea2", "property": "refractive index and optical absorption", "method": {"name": "r²SCAN+rVV10 by independent particles, moved to HSE06's gap, without excitons, local fields, phonons or spin–orbit coupling", "program": "dft", "known_error": "In our tests on three crystals of molecules or rare-gas atoms the refractive index was 6 to 9% too high, partly because their relaxed cells are denser than the measured ones."}, "notes": ["The onsets rest on HSE06's gap, which is too narrow in such crystals, and leave out excitons, which lower a real edge and so take back much of that error, or reverse it. In our two tests, that gap lay 0.3 and 0.4 eV above the measured edge of absorption.", "The remaining notes are on the crystal's structure and ground state.", "In a crystal of molecules, the gap in r²SCAN+rVV10 was typically 35 to 45% narrower than by G₀W₀ in our tests."], "values": {"refractive_index_at_long_wavelengths": 1.46, "electronic_permittivity": 2.15, "refractive_index_at_589_nm": 1.47, "refractive_index_at_589_nm_by_polarisation": {"along a": 1.5, "along b": 1.46, "along c": 1.45}, "birefringence_at_long_wavelengths": 0.046, "birefringence_at_589_nm": 0.048, "abbe_number": 87, "onset_of_direct_absorption_at_1_per_μm_eV": 8.23, "onset_above_band_gap_eV": 0.69, "onset_of_direct_absorption_at_10_per_μm_eV": 9.5, "direct_absorption_at_589_nm_per_μm": 0, "efficiency_of_an_ideal_solar_cell_0.5_μm_thick_by_direct_absorption_percent": 0.0}, "measured": ["Measured: refractive index 1.431 (single crystal, at 589 nm, middle principal value).", "Measured: refractive index 1.431 (orthorhombic, at 589 nm, least principal value).", "Measured: refractive index 1.486 (single crystal, at 589 nm, greatest principal value).", "Measured: refractive index 1.427 (single crystal, at 589 nm, least principal value).", "Measured: refractive index 1.49 (orthorhombic, at 589 nm, greatest principal value)."], "structure": {"cell": {"a": 11.253, "b": 10.88, "c": 8.966}, "sites": [["N", "4a", 0, 0, -0.0058], ["H", "8b", -0.0004, 0.2378, 0.2716], ["H", "8b", 0.0134, 0.1457, 0.6676], ["H", "8b", 0.0273, 0.4298, 0.4252], ["H", "8b", 0.0694, 0.0301, 0.0585], ["H", "8b", 0.1755, 0.3223, 0.2345], ["H", "8b", 0.2463, 0.1741, 0.6601], ["B", "4a", 0, 0, 0.4158], ["B", "8b", 0.1825, 0.3992, 0.8188], ["B", "8b", 0.2025, 0.0472, 0.5117], ["O", "8b", 0.0296, 0.3211, 0.2539], ["O", "8b", 0.0623, 0.4105, 0.8204], ["O", "8b", 0.0834, 0.0674, 0.5128], ["O", "8b", 0.2204, 0.1034, 0.1067], ["O", "8b", 0.2364, 0.3181, 0.7245], ["O", "8b", 0.2461, 0.4662, 0.4131]], "relaxed_in": "r²SCAN+rVV10", "starting_structure": "a measured one from the Crystallography Open Database"}, "ground_state": {"method": "r²SCAN+rVV10", "program": "dft", "energy_above_hull_meV_per_atom": 4, "magnetic_order": "none"}, "notes_on_the_results": {"notes": ["Every transition is moved up by 1.33 eV, which makes the least direct gap 7.53 eV, as in HSE06. That is also its band gap.", "The transition across r²SCAN+rVV10's least direct gap, at Γ, is forbidden or nearly so: its Kane energy 2|p|²/m is under 0.01 eV. The first transition at that point whose mean Kane energy is 1 eV or more lies 0.69 eV higher.", "Direct absorption that is under 1 per μm, but can still matter in a thick piece, begins at the least direct gap of 7.53 eV.", "The polarisations' onsets lie close together: their spread, from where one reaches 1 per μm to where all do, is 0.04 eV.", "Up to 15 eV, the mean ε₂, smoothed by 0.1 eV, has peaks of 1.8 at 9.8 eV and 2.2 at 10.6 eV."]}, "run_times": {"this_property": ["HSE06 single point with band energies (60 atoms, 16 k-points, bands at 3 k-points): 33 s on 16 vCPUs (AMD EPYC).", "r²SCAN+rVV10 single point with independent-particle optics (60 atoms, 32 k-points, 250 bands, k·p interpolation between the k-points): 42 s on 16 vCPUs (AMD EPYC).", "r²SCAN+rVV10 single point with independent-particle optics (60 atoms, 32 k-points, 1 k-point for the optics, 101 empty bands): 31 s on 16 vCPUs (AMD EPYC).", "Together these used 28 vCPU-minutes."]}}